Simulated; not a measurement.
{"formula": "NiZnSb2", "space_group": "P-3m1", "property": "optical response and colour of a metal", "method": {"name": "r²SCAN", "program": "dft", "known_error": "In our tests on 21 metals, its reflectance near 633 nm missed the measured one by 4 percentage points in the median, but by 19 to 28 in copper, TiN and AuAl₂, and in an earlier test by 38 in VN."}, "notes": ["The spectrum is that of independent particles, without local fields or spin–orbit coupling. The free electrons' damping isn't calculated, but taken as 0.1 eV. The transitions between bands are smeared by 0.1 eV, and their lifetimes, which would smooth peaks and dips, are left out.", "A reflectance is a flat surface's at normal incidence, and the colour is that of its mirror reflection in daylight. They and ε are means over polarisations. The film is free-standing and has that mean ε, and the sunlight is AM1.5G. The sphere is far smaller than the wavelength, and a value for a range is a mean over photon energy. The dip is the lowest clear local minimum from 390 to 750 nm, and its place is only rough.", "The lowest plasmon is taken as the first energy at which ε₁ rises through zero with an ε₂ under 2, or under 5 if that zero is sharp. The strongest peak of energy loss can lie far higher. Over 8 eV ε₁ often grazes zero, so the plasmon can be many eV wide, and another zero could have counted. Its energy hasn't been tested against measurement."], "structure": {"cell": {"a": 4.221, "c": 5.098}, "sites": [["Ni", "1a", 0, 0, 0], ["Zn", "1b", 0, 0, 0.5], ["Sb", "2d", "1/3", "2/3", 0.2094]], "relaxed_in": "r²SCAN", "starting_structure": "a calculated one, made by putting other elements into a structure from the Materials Project or the Crystallography Open Database and relaxing it with the learned potential PET-OMat"}, "values": {"unscreened_plasma_energy_of_free_electrons_eV": 4.99, "least_unscreened_plasma_energy_over_polarisations_eV": 4.51, "polarisation_of_plasmon_and_onset": "across c", "lowest_plasmon_eV": 15.55, "interband_onset_eV": null, "reflectance_percent": {"450 nm": 53, "550 nm": 61, "633 nm": 69, "650 nm": 70}, "permittivity_at_633_nm": {"ε1": -14, "ε2": 21}, "dip_in_reflectance": {"wavelength_nm": 440, "reflectance_percent": 52}, "interband_ε2": {"0.5 eV": 41, "0.75 eV": 67, "1 eV": 53, "1.25 eV": 47, "1.5 eV": 48, "2 eV": 20, "3 eV": 17, "5 eV": 6.8}, "plasmonic_quality_−ε1/ε2_at_633_nm": 0.65, "colour_CIELAB": {"L*": 83, "a*": 4, "b*": 7, "C*": 8}, "sunlight_absorbed_by_an_opaque_piece_percent": 34, "daylight_through_a_10_nm_film_percent": 23, "width_of_hyperbolic_range_eV": 0.0, "absorption_of_a_small_sphere_in_water_um2_per_um3": {"400 to 700 nm": 14, "700 to 1350 nm": 3.0}, "mean_interband_ε2_from_800_to_2500_nm": 53}, "ground_state": {"method": "r²SCAN", "program": "dft", "energy_above_hull_meV_per_atom": 67, "magnetic_order": "none"}, "notes_on_the_results": {"notes": ["The free electrons' plasma energy is 4.99 eV (5.2 across c and 4.5 along c). The plasmon is given for light polarised across c, where the crystal conducts best. With the transitions between bands, the lowest plasmon lies at 15.55 eV, where that polarisation's ε₁ rises through zero and ε₂, with the free electrons' part, is 0.50.", "Up to 8 eV, the mean ε₂ of the transitions between bands has a local peak of 67 at 0.8 eV. For light polarised across c, the ε₂ of the transitions between bands is already over 1 at 0.3 eV, the lowest energy that is looked at, so no onset is given. A clear window, in which it stays under 1 just above the plasmon, is looked for only where the plasmon lies under 5 eV.", "At 633 nm, depending on the polarisation, it reflects 72% across c and 64% along c, a contrast of 7 points by the unrounded values.", "The absorption of a small sphere of it in water has no strong, clear peak between 0.5 and 5 eV, but rises to 74 μm² per μm³ by 5 eV. The sphere's plasmon needs ε₁ near −3.5 and a small ε₂.", "From 0.60 eV to 1.44 eV, ε₁ is negative for one polarisation and positive for another. But to count as hyperbolic it has to be larger in size than ε₂ in both, and no such range is 0.05 eV wide. Within that stretch it comes nearest at 0.79 eV, where ε is −14 + 80i across c and 9.1 + 51i along c."]}, "run_times": {"this_property": ["r²SCAN single point with independent-particle optics (4 atoms, 900 k-points, 61 bands, k·p interpolation between the k-points): 63 s on 4 vCPUs (AMD EPYC)."]}}